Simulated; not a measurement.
{"formula": "Na2Al2Si3O10·2H2O", "space_group": "Fdd2", "property": "surface energy and band edges", "of": {"face": "(1 0 0)", "termination": "SiOH, with 2 O at 0.55 Å beneath it as cut"}, "method": {"name": "r²SCAN on a slab", "program": "dft"}, "notes": ["The cut breaks 3.3 Na–O (2.36 Å) and 3.3 Si–O (1.62 Å) bonds per nm², besides 3.3 H···O (2.10 Å) hydrogen bonds, for the two new faces together.", "The slab is bare and stoichiometric. A learned potential (PET-OMat) chose its cut and starting positions, from which r²SCAN relaxed it, with its middle held.", "The remaining notes are on the crystal's structure and ground state.", "The gap in r²SCAN is typically 20 to 30% too narrow, by our tests."], "caution": "Some of these results are doubtful; see the notes after them.", "structure": {"cell": {"a": 18.266, "b": 18.591, "c": 6.585}, "sites": [["Na", "16b", 0.0297, 0.2193, 0], ["Al", "16b", 0.0366, 0.4054, 0.2523], ["H", "16b", 0.051, 0.3562, 0.8309], ["H", "16b", 0.1026, 0.3118, 0.6875], ["Si", "8a", 0, 0, 0.3672], ["Si", "16b", 0.0975, 0.0382, 0.9944], ["O", "16b", 0.0225, 0.4308, 0.0002], ["O", "16b", 0.0449, 0.0978, 0.8914], ["O", "16b", 0.0559, 0.3108, 0.7567], ["O", "16b", 0.0702, 0.0226, 0.2277], ["O", "16b", 0.0687, 0.3167, 0.2577], ["O", "16b", 0.0984, 0.4641, 0.3672]], "relaxed_in": "r²SCAN", "starting_structure": "a measured one from the Crystallography Open Database", "slab": {"atoms": 92, "thickness_A": 18.3, "surface_cell": {"a": 6.59, "b": 9.86, "gamma": 109.5}}}, "values": {"surface_energy_J_per_m2": null, "ionisation_energy_eV": null, "electron_affinity_eV": null}, "ground_state": {"method": "r²SCAN", "program": "dft", "energy_above_hull_meV_per_atom": 0, "magnetic_order": "none"}, "notes_on_the_results": {"notes": ["More than 3.5 Å below the face, neighbouring atoms move 0.5 Å against each other as the slab relaxes, so it may no longer be a piece of this crystal. So its figures are unreliable, and none is given as a value.", "The remaining notes are on the crystal's structure and ground state.", "Learned potentials relaxed some other structures of this formula and put them higher, and DFT didn't calculate them, so one may still be lower."], "on_the_method": {"known_error": "None applies, since it gives no value."}}, "run_times": {"this_property": ["The learned potential PET-OMat, first guess at the structure, which DFT may not use (46 atoms): 18 s on 4 vCPUs (Intel Xeon).", "The learned potential PET-OMat, screening and relaxations of candidate slabs, 6 runs: from 8 s (at most 128 atoms) to 18 min (at most 200 atoms, 9 faces) on 16 vCPUs, summing to 52 min.", "r²SCAN relaxation in a fixed cell, 5 runs (6 k-points, cell with vacuum): from 53 s (92 atoms, 8 steps) to 2.5 min (138 atoms, 9 steps) on 16 vCPUs (Intel Xeon), summing to 7.1 min.", "r²SCAN single point, 17 runs: from 13 s (46 atoms, 32 k-points) to 24 min (230 atoms, 30 k-points, cell with vacuum) on 16 vCPUs, summing to 60 min.", "r²SCAN single point with band energies, 2 runs (138 atoms, 12 k-points, bands at 17 k-points, cell with vacuum): 3.3 to 5.8 min each on 16 vCPUs (Intel Xeon).", "r²SCAN single point with band energies, 2 runs (46 atoms, bands at 1 k-point): 36 s (12 k-points) and 50 s (24 k-points) on 4 vCPUs (Intel Xeon).", "HSE06 single point with band energies (46 atoms, 12 k-points, bands at 1 k-point): 35 s on 16 vCPUs (Intel Xeon).", "HSE06 single point, 2 runs (92 atoms, 4 k-points, cell with vacuum): 1.9 to 2.4 min each on 16 vCPUs (Intel Xeon).", "Together these used 35 vCPU-hours.", "These runs were for 5 cuts of its faces together."]}}